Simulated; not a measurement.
{"property": "capture of carriers at a defect's level", "host": "α-Al₂O₃", "formula": "Al2O3", "space_group": "R-3c", "defect": "P on a site of O", "symbol": "P_O", "level": "(+5/+4)", "series": ["Capture at the levels of P_O in α-Al₂O₃", "Capture at the (+5/+4) level of P_O in α-Al₂O₃, alone and with a neighbouring defect", "Capture at the (+5/+4) level of defects on a site of O in α-Al₂O₃", "Capture at the (+5/+4) level of P on an anion's site, in several hosts"], "method": "Every value is calculated by DFT, and not measured, in our plane-wave PAW DFT code. Each is under its method's name: the screened hybrid HSE06; DD-r²SCAN, which is r²SCAN with a share of 1/ε∞ = 0.322 of unscreened exact exchange; the middle-range hybrid HISS; or plain r²SCAN, whose gap is too narrow. The cell has 190 sites, on r²SCAN's lattice, with one mean-value k-point and smooth cutoffs centred on 510 eV (HSE06 and HISS) and 540 eV (DD-r²SCAN and r²SCAN). Each charge's start came from a search of many sites, shapes and spins in r²SCAN and HSE06. HSE06 relaxed those starts. To find two states that a downhill path joins, one charge's structure is then given the other charge and relaxed. Each method relaxed both states at those spins, and followed each along the line through the minima, with closed shells kept unpolarised. Lower electronic states were searched for at both minima's structures, and not at the other points. The points take a looser SCF tolerance than the default, which moved a test's energy by under 0.2 meV. Where the carrier leaves its orbital on the defect, the difference of the two curves is extended as a straight line. Levels have Kumagai and Oba's correction (Phys. Rev. B 89, 195205), and count from that method's own band edges. The ions beyond the cell are added, as a second vibration that a point charge displaces, to the relaxation energies, Huang–Rhys factors, light, barriers and cross-sections. Cross-sections follow Alkauskas, Yan and Van de Walle (Phys. Rev. B 90, 075202), on each method's anharmonic curves. All take HSE06's electron–phonon coupling with the bands within 26 meV of the edge, uncorrected for the cell's charge, and a point charge's Sommerfeld factor at HSE06's harmonic mean mass. That analysis is by our own code. There is no spin–orbit coupling, dispersion term, vibrational entropy or narrowing of the gap by vibrations.", "lab_check": {"result": "This kind missed most of the marks that were set before it was compared with measurements. Only its levels passed. The figures are HSE06's, mostly for Si, Ge and GaN, and no gate oxide or silicon nitride was checked.", "levels": "Passed in HSE06 and DD-r²SCAN, and missed in the other two. 55 of 57 were found, and missed by 0.13 eV on average (10% of the gap), and by up to 0.67. DD-r²SCAN's missed by 0.13, HISS's by 0.18 and r²SCAN's by 0.28. Differences within a host missed by 0.14 eV, which is 90% of their mean size, though those over 0.2 eV had the right sign in 93% of pairs. The only three in oxides (Ga₂O₃ and ZnO) were all about 0.4 eV too shallow (34 to 71% of their depth). HSE06's gaps of GaN and AlN are 8% too narrow, and the other hybrids' 5 to 16% too wide. Oxides' gaps may be further off.", "relaxation_energies": "Missed. 20 were too large by 0.17 eV on average (53% of the measured mean), as an offset and not a factor, and the other hybrids' were larger still. In GaN about 0.07 eV of that comes from how the measured ones are defined. Changes within a host were good to 28%, and those over 0.1 eV had the right sign in 96% of pairs. Ten phonon energies were 37% too low, largely as they leave out the ions beyond the cell.", "light": "Missed. All 16 energies were too low, by 0.45 eV on average (17%; DD-r²SCAN's missed by 12% and HISS's by 11%) and by up to 1.3 in ZnO, though changes over 0.2 eV within a host all had the right sign. Ten widths in GaN were within 11% on average, but their order was unreliable.", "cross_sections": "Missed badly. 30 of 44 got a value. The 16 that release under three times their relaxation energy were off by a median factor of 10, and by up to 10⁵. The other 14 were off by a median factor of about 6,000, and by up to 10¹⁰ or more, nearly all too low, as were all 7 at attractive centres.", "barriers": "Missed. The cross-sections' own had a value for only 11, which missed by 0.02 eV on average, or as much as their size. Of the 16 classical barriers on the curves, 8 were under 0.1 eV, and the rest were 0.12 to 2.3 eV. So a high barrier or a small cross-section here doesn't show that the real capture is slow."}, "known_error": "A random sample, of 69 levels of 25 defects, was repeated in HSE06 in a cell about twice as large, at one k-point. In gaps over 2 eV the levels moved by 0.3% of the gap on average, the relaxation energies by 1.5% of their mean and the barriers by 5% of theirs. In narrower gaps those were 1.3%, 7% and 27%, the last mostly in a few cases. Cross-sections typically moved under twofold, but at worst by over 10⁵ (in Ge). By the later, fuller set of those repeats, about one in nine distances between the minima, and one in seven Huang–Rhys factors, moved by 10% or more. Searching 26 crossings in all coordinates changed their barriers by about 20% of their mean, and lowered 5 by over 0.1 eV. In a small cell, VASP's HSE06 repeated 172 sums of the two relaxation energies to 0.3% of their mean in the wider gaps, and to 0.5% in the narrower. In one more it ended in another electronic state, and was 55% higher. A barrier that rests on an extended curve is rough. Searching 47 defects again, with three times the random moves, found a state that was over 0.1 eV lower at 5 of their 154 stable charges (3%), all in oxides.", "definitions": "Q is the mass-weighted distance along the straight line from the higher charge's minimum (x = 0) to the lower's (x = 1). A charge's relaxation energy is its energy at the other's structure above its own minimum. Its phonon energy is from the cell's curvature along Q about that minimum, and its Huang–Rhys factor counts the phonons in its relaxation. A barrier on the curves is the least classical energy at which the two states meet, with the carrier at its band's edge. Tunnelling or a crossing off the line can make a real activation energy far lower, and a repulsive centre's field adds to it. Marcus's is (released − λ)²/4λ, for the mean relaxation energy λ, where the two are within twofold. A capture is inverted if it releases more than the final charge's relaxation energy. Light's energies are vertical ones, between the level and that band's edge. They're given where they lie in the gap and both charges keep the carrier on the defect, and don't show that it glows. A width is at half height, for a Gaussian. It takes one vibration along the line for all those in the cell, and so is narrower than they would give wherever soft and stiff ones both take part. A cross-section is for direct capture by many phonons alone, into one final structure, and is the coefficient over √(3kT/m), with the density-of-states mass. It leaves out capture through excited or hydrogen-like states, other vibrations, Auger capture and light, so a real one can be far larger. The carrier is taken to be in its band, though many oxides trap holes by themselves. A host's atom between the sites, with an empty site beside it, has sometimes just swung aside by about 1 Å, with its bonds whole. A small v is a vacancy.", "notes_with_values_in_HSE06_unless_they_name_another_method": ["Some of these results are doubtful; see the notes after them."], "band_gap_eV": {"HSE06": 8.11, "DD-r²SCAN": 10.15, "HISS": 9.45, "r²SCAN": 7.15}, "level_above_valence_band_eV": {"HSE06": 2.19, "DD-r²SCAN": 3.11, "HISS": 2.74, "r²SCAN": 1.38}, "distance_between_the_minima_u½Å": {"HSE06": 1.6, "DD-r²SCAN": 1.52, "HISS": 1.54, "r²SCAN": 1.57}, "longest_move_of_an_atom_Å": {"HSE06": 0.17, "DD-r²SCAN": 0.15, "HISS": 0.15, "r²SCAN": 0.16}, "part_of_each_relaxation_energy_from_ions_beyond_the_cell_eV": 0.39, "states": [{"charge": 5, "net_spin_μB": 0, "structure_in_HSE06": "One Al lies between the sites, with 6 O at 1.81 to 2.02 Å. One P lies between the sites, with 2 O at 1.53 Å. One Al lies between the sites, with 6 O at 1.81 to 2.02 Å. A 6-fold site of Al is empty, 1.56 Å from the Al, 1.34 Å from the P and 4.21 Å from the Al. A 6-fold site of Al is empty, 4.21 Å from the Al, 1.34 Å from the P and 1.56 Å from the Al. A 4-fold site of O is empty, 3.24 Å from the Al, 1.29 Å from the P and 3.24 Å from the Al.", "relaxation_energy_eV": {"HSE06": 1.37, "DD-r²SCAN": 1.43, "HISS": 1.45, "r²SCAN": 1.29}, "phonon_energy_meV": {"HSE06": 56, "DD-r²SCAN": 61, "HISS": 61, "r²SCAN": 55}, "Huang_Rhys_factor": {"HSE06": 21.0, "DD-r²SCAN": 21.0, "HISS": 21.0, "r²SCAN": 20.0}}, {"charge": 4, "net_spin_μB": 1, "structure_in_HSE06": "One Al lies between the sites, with 6 O at 1.80 to 2.06 Å. One P lies between the sites, with 2 O at 1.59 Å. One Al lies between the sites, with 6 O at 1.81 to 2.10 Å. A 6-fold site of Al is empty, 1.50 Å from the Al, 1.51 Å from the P and 4.12 Å from the Al. A 6-fold site of Al is empty, 4.15 Å from the Al, 1.17 Å from the P and 1.47 Å from the Al. A 4-fold site of O is empty, 3.18 Å from the Al, 1.27 Å from the P and 3.14 Å from the Al.", "relaxation_energy_eV": {"HSE06": 1.31, "DD-r²SCAN": 1.36, "HISS": 1.38, "r²SCAN": 1.26}, "phonon_energy_meV": {"HSE06": 58, "DD-r²SCAN": 61, "HISS": 61, "r²SCAN": 57}, "Huang_Rhys_factor": {"HSE06": 19.0, "DD-r²SCAN": 19.0, "HISS": 20.0, "r²SCAN": 19.0}}], "electron_capture": {"reaction": "P_O(+5) + e⁻ → P_O(+4)", "centre": "attractive", "energy_released_eV": {"HSE06": 5.92, "DD-r²SCAN": 7.04, "HISS": 6.7, "r²SCAN": 5.77}, "barrier_rests_on_an_extended_curve_in": "HSE06, DD-r²SCAN, HISS and r²SCAN", "barrier_on_the_curves_eV": {"HSE06": "over 2.5", "DD-r²SCAN": "over 2.5", "HISS": "over 2.5", "r²SCAN": "over 2.5"}, "Marcus's_barrier_eV": {"HSE06": "over 2.5", "DD-r²SCAN": "over 2.5", "HISS": "over 2.5", "r²SCAN": "over 2.5"}, "emitted_light_eV": {"HSE06": 4.61, "DD-r²SCAN": 5.67, "HISS": 5.32, "r²SCAN": 4.51}, "its_width_at_0_K_eV": {"HSE06": 0.69, "DD-r²SCAN": 0.72, "HISS": 0.72, "r²SCAN": 0.68}, "absorbed_light_that_frees_the_carrier_eV": {"HSE06": 7.29, "DD-r²SCAN": 8.46, "HISS": 8.15, "r²SCAN": 7.05}, "doubts_on_the_cross_section": "In HSE06 the capture releases over three times its relaxation energy, where one vibration gives far too little, and other routes usually take over. An attractive centre often captures much faster through its hydrogen-like states.", "direct_multiphonon_cross_section_at_300_K_cm²": {"HSE06": "under 1e-24", "DD-r²SCAN": "under 1e-24", "HISS": "under 1e-24", "r²SCAN": "under 1e-24"}, "in_HSE06": {"coupling_eV_per_u½Å": 0.16, "coupling_taken_at": "P_O(+4)", "Sommerfeld_factor_at_300_K": 50.0}}, "hole_capture": {"reaction": "P_O(+4) + h⁺ → P_O(+5)", "centre": "repulsive", "energy_released_eV": {"HSE06": 2.19, "DD-r²SCAN": 3.11, "HISS": 2.74, "r²SCAN": 1.38}, "barrier_on_the_curves_eV": {"r²SCAN": 0.0}, "Marcus's_barrier_eV": {"HSE06": 0.14, "DD-r²SCAN": 0.53, "HISS": 0.31, "r²SCAN": 0.0}, "emitted_light_eV": {"HSE06": 0.83, "DD-r²SCAN": 1.69, "HISS": 1.3, "r²SCAN": 0.1}, "its_width_at_0_K_eV": {"DD-r²SCAN": 0.76, "HISS": 0.77}, "absorbed_light_that_frees_the_carrier_eV": {"HSE06": 3.5, "DD-r²SCAN": 4.48, "HISS": 4.12, "r²SCAN": 2.64}, "doubts_on_the_cross_section": "A point charge overstates the repulsion of so heavy or weakly screened a carrier.", "direct_multiphonon_cross_section_at_300_K_cm²": {"HSE06": "under 1e-24", "DD-r²SCAN": "under 1e-24", "HISS": "under 1e-24", "r²SCAN": "under 1e-24"}, "in_HSE06": {"coupling_eV_per_u½Å": 0.0079, "coupling_taken_at": "P_O(+5)", "Sommerfeld_factor_at_300_K": 6.4e-10}}, "agreement_between_methods": {"the_level_lies": {"in the gap's lower half": "HSE06, DD-r²SCAN, HISS and r²SCAN"}, "the_lower_barrier_on_the_curves_is": {"the hole's": "HSE06, DD-r²SCAN, HISS and r²SCAN"}, "the_electron's_capture_is": {"inverted": "HSE06, DD-r²SCAN, HISS and r²SCAN"}, "the_hole's_capture_is": {"inverted": "HSE06, DD-r²SCAN, HISS and r²SCAN"}, "range_of_λ_among_the_hybrids_as_percent_of_its_mean": 5}, "atoms_in_HSE06": {"orbital_that_takes_the_carrier": "By Löwdin's projections at x = 0.5 and one k-point, which can make like atoms differ, it has 60% on P1 (mostly p), 9% on O2 (mostly p) and 8% on O1 (mostly p), and 0% on the half of the atoms that is furthest from the defect.", "bonds_and_near_distances_that_change_most_Å_from_+5_to_+4": ["Al4–O5 2.065 → 1.958", "O12–Al2 2.002 → 2.103", "O9–Al2 1.999 → 2.081", "Al6–O6 2.067 → 1.987", "Al5–O7 2.029 → 1.950", "Al3–O1 1.957 → 1.893"], "columns": "atom | place at x = 0, in Å from the defect's middle | move to x = 1, in Å | moments at x = 0 and 1, in μB | Bader charges likewise", "nearest_atoms": ["Al1 | 0.28 0.01 -2.89 | -0.01 0.00 0.06 | 0.00 0.02 | 2.57 2.57", "P1 | 0.10 0.00 0.00 | -0.03 0.00 0.17 | 0.00 0.51 | 2.17 1.49", "Al2 | 0.28 -0.01 2.89 | -0.03 0.00 -0.10 | 0.00 0.06 | 2.57 2.57", "O1 | 1.00 -1.24 -0.01 | 0.02 -0.02 -0.03 | 0.00 0.08 | -1.61 -1.64", "O2 | 1.00 1.23 0.01 | -0.01 0.05 -0.02 | 0.00 0.09 | -1.61 -1.63", "O3 | 1.95 0.09 -2.20 | 0.01 0.01 -0.02 | 0.00 0.00 | -1.71 -1.72", "O4 | 1.95 -0.09 2.20 | 0.01 0.00 0.01 | 0.00 0.02 | -1.71 -1.72", "O5 | -0.50 1.45 2.15 | 0.00 0.08 0.07 | 0.00 0.04 | -1.70 -1.71", "O6 | -0.50 -1.45 -2.15 | 0.01 -0.05 -0.06 | 0.00 0.02 | -1.69 -1.72", "O7 | -0.65 -1.40 2.17 | -0.04 -0.07 0.07 | 0.00 0.04 | -1.70 -1.71", "O8 | -0.65 1.40 -2.17 | -0.02 0.03 -0.05 | 0.00 0.02 | -1.70 -1.72", "O9 | 0.96 -1.34 4.21 | 0.00 -0.01 0.00 | 0.00 0.00 | -1.73 -1.73", "O10 | 1.07 -1.27 -4.20 | 0.02 -0.01 -0.02 | 0.00 0.00 | -1.73 -1.73", "O11 | 0.96 1.34 -4.21 | 0.00 0.01 -0.01 | 0.00 0.00 | -1.73 -1.73", "O12 | 1.07 1.27 4.21 | 0.02 0.01 0.01 | 0.00 0.00 | -1.73 -1.73", "Al3 | 0.24 -2.81 -0.90 | 0.02 0.04 0.00 | 0.00 0.01 | 2.60 2.60", "Al4 | 0.24 2.82 3.51 | -0.01 0.00 0.00 | 0.00 0.00 | 2.59 2.59", "Al5 | -2.14 -1.45 3.55 | 0.01 -0.01 0.01 | 0.00 0.00 | 2.59 2.59", "Al6 | 0.24 -2.82 -3.51 | 0.00 0.01 0.00 | 0.00 0.00 | 2.59 2.59"]}, "curves_in_HSE06": {"columns": "x | Q in u½Å | the cell's energy in eV above its own minimum, of P_O(+5) | of P_O(+4). Brackets mark a point that the curve leaves out, as one charge's electrons are changing their state there or before it, and a dash one that wasn't obtained.", "points": ["-1.65 | -2.64 | 2.602 | (5.487)", "-1.21 | -1.93 | 1.400 | 3.895", "-0.79 | -1.26 | 0.600 | 2.654", "-0.38 | -0.61 | 0.139 | 1.657", "0.00 | 0.00 | 0.000 | 0.914", "0.25 | 0.40 | 0.060 | 0.531", "0.50 | 0.80 | 0.242 | 0.243", "0.75 | 1.20 | 0.546 | 0.062", "1.00 | 1.60 | 0.971 | 0.000", "1.38 | 2.20 | 1.840 | 0.150", "1.75 | 2.80 | 2.963 | 0.610", "2.13 | 3.40 | 4.346 | 1.409", "2.51 | 4.02 | 6.012 | 2.611"]}, "host_crystal": {"primitive_cell_Å": ["-4.7596 0.0000 0.0000", "2.3798 -4.1219 0.0000", "-2.3798 1.3740 4.3321"], "supercell_matrix": [[-2, -3, -1], [0, 2, -1], [3, 0, -1]], "nearest_image_Å": 12.7, "means_over_directions_in_r²SCAN": {"optical_permittivity": 3.1, "static_permittivity": 10.1, "mean_longitudinal_optical_phonon_meV": 108}, "masses_of_one_band_and_valley_in_HSE06": {"electron": {"density_of_states": 0.38, "harmonic_mean": 0.38}, "hole": {"density_of_states": 2.1, "harmonic_mean": 0.9}}}, "notes_on_the_results": {"notes_with_values_in_HSE06_unless_they_name_another_method": ["In P_O(+5), P has left its site.", "In P_O(+4), P has left its site.", "In HSE06, DD-r²SCAN, HISS and r²SCAN the charge correction of P_O(+5) is large or fits poorly, so the level is less sure.", "In HSE06, DD-r²SCAN, HISS and r²SCAN the charge correction of P_O(+4) is large or fits poorly, so the level is less sure."]}, "run_times": ["HSE06 relaxation and search for lower electronic states in our DFT code, 3 runs (190 atoms): 17 to 19 s each on one H100.", "HSE06 in our DFT code: both charges' relaxations, the points of both curves, and the searches for lower electronic states (190 atoms): 138 s on one H100.", "HSE06 relaxation of the perfect supercell, and band edges in the primitive cell, in our DFT code (190 atoms): 22 s on one H200.", "HSE06 electron–phonon couplings with the band edges in our DFT code (190 atoms): 106 s on one H100.", "DD-r²SCAN in our DFT code: both charges' relaxations, the points of both curves, and the searches for lower electronic states (190 atoms): 176 s on one H100.", "DD-r²SCAN relaxation of the perfect supercell, and band edges in the primitive cell, in our DFT code (190 atoms): 14 s on one H200.", "HISS in our DFT code: both charges' relaxations, the points of both curves, and the searches for lower electronic states (190 atoms): 180 s on one H100.", "HISS relaxation of the perfect supercell, and band edges in the primitive cell, in our DFT code (190 atoms): 28 s on one H200.", "r²SCAN in our DFT code: both charges' relaxations, the points of both curves, and the searches for lower electronic states (190 atoms): 407 s on 32 vCPUs (AMD EPYC).", "r²SCAN relaxation of the perfect supercell, and band edges in the primitive cell, in our DFT code (190 atoms): 12 s on 32 vCPUs (AMD EPYC)."]}